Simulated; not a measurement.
{"formula": "Ni2CrSe4", "space_group": "P-1", "property": "orbital make-up of the electronic states", "method": {"name": "r²SCAN, with Löwdin's projections of the states", "program": "our DFT code", "known_error": "In our tests on 61 crystals, our DFT code and VASP agreed within 0.05 eV on a centre and 1 point on a share nine times in ten, but another choice of orbitals often changes a share by 10 to 60% of itself, and typically moves a centre by 0.1 eV, or by 0.3 for an early metal's d and 0.7 for a metal's p."}, "notes": ["Our DFT code projects the states on free atoms' orbitals, made orthogonal by Löwdin's method, and our own script averages over energy, so counts and shares are approximate.", "A shell's centre is the mean energy of the middle 80% of its filled states, over all its element's atoms, and its marks are the means around their 10% and 90% points. Its count includes its share of the bonds, so a formally empty shell has one too.", "Energies are from the Fermi level, and states are counted down to −12 eV, or −17 for Cr 3d and Se 4p. A shell may have gaps between its marks, so its centre is a mean and needn't be a level. Weight in a distant band can pull a mark far out, and the centre too.", "Densities of states are of both spins, and are converged to about 5%, except beside narrow peaks and in dips. Those at the Fermi level are averaged over about 0.1 eV, so beside a steep edge they take in its tail.", "The rest of the states lies in shells that aren't named, such as most elements' outer s, or in no orbital, as between the atoms. Most metals' empty p shells aren't projected on, so their neighbours' counts and shares take in part of that weight.", "These states are calculated without spin–orbit coupling, which would split Se 4p.", "The remaining notes are on the crystal's structure and ground state.", "Without a U, r²SCAN can turn an insulating sulfide or selenide with moments into a metal, as r²SCAN did GaV₄S₈ in our tests, though most such metals had no gap in HSE06 either.", "r²SCAN can give a metal moments that are too large, or that the real one lacks, and can choose the wrong order."], "structure": {"cell": {"a": 3.692, "b": 6.409, "c": 6.241, "alpha": 63.41, "beta": 87.12, "gamma": 76.12}, "sites": [["Ni", "2i", 0.3194, 0.4637, 0.296], ["Cr", "1a", 0, 0, 0], ["Se", "2i", 0.1096, 0.7489, 0.4529], ["Se", "2i", 0.3938, 0.2568, 0.0378]], "relaxed_in": "r²SCAN", "starting_structure": "a calculated one from the Alexandria database"}, "values": {"filled_shells": {"Ni 3d": {"electrons_per_atom": 8.6, "centre_eV": -2.62, "lower_mark_eV": -4.5, "upper_mark_eV": -1.3}, "Cr 3d": {"electrons_per_atom": 4.8, "centre_eV": -2.52, "lower_mark_eV": -5.4, "upper_mark_eV": -1.1}, "Se 4p": {"electrons_per_atom": 4.6, "centre_eV": -3.64, "lower_mark_eV": -5.9, "upper_mark_eV": -1.0}}, "states_at_the_fermi_level_per_eV_per_atom": 0.38, "mean_states_per_eV_per_atom_in_ranges_from_the_fermi_level": {"−1.5 to 0 eV": 0.62, "−0.3 to 0 eV": 0.33, "0 to 0.3 eV": 0.36, "0 to 1.5 eV": 0.5}, "shares_at_the_fermi_level_percent": {"Se 4p": 56, "Ni 3d": 30, "Cr 3d": 9, "the rest": 5}, "states_at_the_fermi_level_per_eV_per_atom_of_its_element": {"Ni 3d": 0.4, "Cr 3d": 0.25, "Se 4p": 0.37}}, "ground_state": {"method": "r²SCAN", "program": "our DFT code", "energy_above_hull_meV_per_atom": 56, "magnetic_order": "antiferromagnetic"}, "notes_on_the_results": {"notes": ["Within 1.5 eV of the Fermi level the density of states, per eV and atom and averaged over about 0.1 eV, is highest (1.17) at the lower end of that range. Within 1.5 eV of the Fermi level it is lowest (0.32) at −0.20 eV.", "The remaining notes are on the crystal's structure and ground state.", "Another structure of this formula, one from Alexandria in space group Imma, lies 33 meV per atom below the crystal."]}, "run_times": {"this_property": ["Our DFT code, r²SCAN single point with density of states (14 atoms, 240 k-points, 1,188-point k-mesh for the density of states, spin-polarised): 7.5 min on 16 vCPUs (AMD EPYC)."]}}